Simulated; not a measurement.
{"formula": "ZnSc2O4", "space_group": "Fd-3m", "property": "orbital make-up of the electronic states", "method": {"name": "r²SCAN, with Löwdin's projections of the states", "program": "our DFT code", "known_error": "In our tests on 61 crystals, our DFT code and VASP agreed within 0.05 eV on a centre and 1 point on a share nine times in ten, but another choice of orbitals often changes a share by 10 to 60% of itself, and typically moves a centre by 0.1 eV, or by 0.3 for an early metal's d and 0.7 for a metal's p."}, "notes": ["Our DFT code projects the states on free atoms' orbitals, made orthogonal by Löwdin's method, and our own script averages over energy, so counts and shares are approximate.", "A shell's centre is the mean energy of the middle 80% of its filled states, over all its element's atoms, and its marks are the means around their 10% and 90% points. Its count includes its share of the bonds, so a formally empty shell has one too.", "What a shell has below the lowest energy that is counted, as in the 2s bands of N, O and F, is left out, so its count can be short.", "In our tests against measurement (in arXiv:1505.05245 and arXiv:2007.11150), r²SCAN put the d states of Zn and Cd 1.6 to 3.2 eV too high.", "Energies are from the valence-band top, and states are counted down to −12 eV, or −17 for Zn 3d. A shell may have gaps between its marks, so its centre is a mean and needn't be a level. Weight in a distant band can pull a mark far out, and the centre too.", "The shares of the highest filled and the lowest empty state are means over any states that are degenerate with them. Those within 0.3 eV can differ, since a flatter band nearby can outweigh that state.", "The d shell of Sc is wide enough to take in part of the neighbours' states, so its weight in the filled states can be too high.", "The remaining notes are on the crystal's structure and ground state.", "The gap in r²SCAN is typically 20 to 30% too narrow, by our tests."], "caution": "Some of these results are doubtful; see the notes after them.", "structure": {"origin_choice": 2, "cell": {"a": 8.727}, "sites": [["Zn", "8a", 0.125, 0.125, 0.125], ["Sc", "16d", 0.5, 0.5, 0.5], ["O", "32e", 0.2587, 0.2587, 0.2587]], "relaxed_in": "r²SCAN", "starting_structure": "a calculated one from the Open Quantum Materials Database"}, "values": {"filled_shells": {"Zn 3d": {"electrons_per_atom": 10.0, "centre_eV": -4.11, "lower_mark_eV": -4.6, "upper_mark_eV": -1.7}, "Sc 3d": {"electrons_per_atom": 1.2, "centre_eV": -2.29, "lower_mark_eV": -4.3, "upper_mark_eV": -1.0}, "O 2p": {"electrons_per_atom": 5.1, "centre_eV": -1.89, "lower_mark_eV": -4.1, "upper_mark_eV": -0.6}}, "shares_within_0.3_eV_of_the_valence_band_top_percent": {"O 2p": 89, "Zn 3d": 7, "Sc 3d": 2, "the rest": 2}, "shares_within_0.3_eV_of_the_conduction_band_bottom_percent": {"Sc 3d": 47, "O 2p": 4, "the rest": 49}, "shares_of_the_highest_filled_state_percent": {"O 2p": 91, "Zn 3d": 7, "the rest": 2}, "shares_of_the_lowest_empty_state_percent": {"Sc 3d": 44, "O 2p": 1, "the rest": 55}}, "ground_state": {"method": "r²SCAN", "program": "our DFT code", "energy_above_hull_meV_per_atom": 41, "magnetic_order": "none"}, "notes_on_the_results": {"notes": ["The rest of the states lies in shells that aren't named, such as most elements' outer s, or in no orbital, as between the atoms. At the conduction-band bottom it is so large that the named shells are a poor description. Most metals' empty p shells aren't projected on, so their neighbours' counts and shares take in part of that weight."]}, "run_times": {"this_property": ["Our DFT code, r²SCAN single point with density of states (14 atoms, 5×5×5 k-mesh, 11×11×11 k-mesh for the density of states): 6 s on 16 vCPUs (AMD EPYC)."]}}